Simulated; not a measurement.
{"material": "amorphous SiO₂/largely crystalline HfO₂ with an oxide layer of 75% La and 25% Ga", "family": "dipole layers between amorphous silica and largely crystalline hafnia", "design": {"dopant": "La", "codopant": "Ga", "share": 25}, "added_cations_1e14_per_cm2": {"Ga": 1.81, "La": 5.44}, "method": "Learned potentials made this structure. NEP89 quenched the two films, and PET-MAD relaxed them, and then, with every mass set to 25 u, melted the middle of the stack at 5000 K, held it at 3200 K for 4.5 ps, cooled it to 1400 K in 9 ps and then to 100 K, and relaxed it. r²SCAN at 500 eV (PAW, Γ point, dipole correction) then relaxed it for up to 12 steps, towards 0.12 eV/Å. Atoms tagged 0 stayed where the potentials put them, and those tagged 2 moved as one body. The undoped stacks' and crystalline oxides' values were calculated beforehand in the DFT code, with the same PAW files. A threshold shift is the vacuum step of a blank, which is the same stack with a layer of HfO₂, less this stack's.", "check_against_measurements": "This method missed its check: for six elements, differences between mean shifts were 0.32 V off, where 0.25 was allowed and predicting no change gives 0.44. That supports a large change's direction, and not its size. The other quantities are unchecked. No measured shift was compared for Ga.", "limits": "There is no silicon channel, gate metal or fixed charge, and the layer was put at the interface by hand. The potentials have no explicit long-range electrostatics. PET-MAD's energies favour large dipoles more than r²SCAN's do, so it probably exaggerates differences between layers. The slab's free faces can set its gap. The melt's height is fixed by an assumed volume for each oxide, which the added thickness mostly repeats.", "note": "This is one small glass. Its step scatters from glass to glass by 0.6 to 1.2 V, depending on the layer, so only the mean of many is a prediction. A state's shares are as the DFT code divides it among the atoms, and another division would give other shares.", "zero_of_the_shifts": "The blank only adds HfO₂ to HfO₂, which should shift nothing, yet its vacuum step lies 0.26 ± 0.05 V from that of the stack with no layer, for an unknown cause. So the zero of these shifts is unsure by about that much, and those from the blank were mostly more negative than the measured ones.", "threshold_shift_of_all_cells_V": {"mean": -0.557, "standard_error": 0.062, "cells": 128, "mean_from_the_stack_with_no_layer": -0.292}, "r2SCAN": {"vacuum_step_hafnia_less_silica_eV": -0.528, "slab_gap_eV": 3.726, "highest_filled_state_shares": {"O": 0.95, "Si": 0.0, "Hf": 0.04, "Ga": 0.0, "La": 0.0}, "lowest_empty_state_shares": {"O": 0.44, "Si": 0.07, "Hf": 0.01, "Ga": 0.01, "La": 0.46}, "threshold_shift_V": -1.06, "largest_force_left_eV_per_angstrom": 0.114, "dopants": {"Ga": {"effective_coordination_number": 3.41, "oxygen_bond_angstrom": 1.827, "share_of_its_oxygens_on_Si": 0.29, "share_of_its_oxygens_on_Hf": 0.57}, "La": {"effective_coordination_number": 5.36, "oxygen_bond_angstrom": 2.411, "share_of_its_oxygens_on_Si": 0.61, "share_of_its_oxygens_on_Hf": 0.39}}, "Si_O_Si_bridges": 41, "oxygens_on_one_Si": 14, "O_O_bonds": 0}, "structure_from_the_learned_potentials": {"cell_angstrom": [10.5, 10.5, 29.0], "elements": "O Si O O Si O O O O O O O Si Si O O Si Si O O Si O O O O O O Si Si O Si Si O Si Si Si O Si O O O Si Si O O O O O Si Si O O Si Si O O O O O O Si O O O O Si O O O O Si O O O O Hf O O Hf O O O O O O O Hf O O O O O O Hf O O O O Hf O O O Hf Hf O O Hf Hf O O O O O O O O Hf O Hf O Hf Hf O Hf O Hf O Hf O Hf Hf O Hf O O Hf O Hf Hf O O Hf O Hf Ga La La O La La Ga O O O O O O O O O La O La O", "tags": "11101010001001110000010010011111101100010101111100010010000101001011001012222211221111222121212211221211112221111112122212222121211121212221121111111111111111111111", "positions_angstrom": [[1.866, 7.774, 9.773], [0.767, 8.564, 10.636], [0.899, 2.692, 11.546], [10.174, 3.996, 5.094], [5.443, 3.663, 11.856], [6.128, 1.006, 5.572], [5.766, 1.141, 10.154], [4.032, 7.667, 8.195], [0.287, 7.834, 7.41], [8.171, 8.088, 7.76], [5.244, 7.841, 16.426], [9.475, 1.37, 5.485], [5.433, 10.312, 6.466], [3.718, 4.445, 9.467], [1.223, 7.643, 19.579], [10.38, 1.189, 13.338], [9.619, 8.668, 8.16], [2.504, 10.096, 6.728], [2.319, 4.42, 5.473], [2.261, 8.677, 5.926], [0.765, 8.012, 5.866], [6.934, 6.992, 9.861], [1.303, 0.606, 6.355], [10.314, 9.224, 5.255], [8.858, 6.536, 12.843], [5.412, 8.695, 6.149], [7.575, 3.194, 5.396], [1.211, 4.794, 15.024], [6.369, 0.844, 11.64], [4.54, 5.799, 9.818], [10.44, 6.42, 12.663], [1.195, 2.182, 13.154], [10.179, 3.914, 9.649], [4.936, 7.294, 6.891], [5.806, 6.192, 10.782], [0.875, 4.104, 10.736], [6.409, 2.52, 7.698], [6.594, 1.3, 8.76], [6.242, 6.45, 7.338], [2.19, 4.518, 9.972], [8.523, 5.543, 8.318], [10.084, 0.016, 14.53], [10.264, 0.127, 6.139], [8.137, 1.349, 9.159], [0.465, 5.24, 11.755], [0.494, 7.792, 12.039], [6.476, 4.764, 11.215], [5.588, 10.303, 12.6], [9.132, 2.937, 5.803], [0.816, 5.0, 5.726], [6.099, 10.469, 7.949], [9.829, 8.672, 9.781], [6.217, 2.586, 6.073], [9.75, 4.507, 8.192], [0.268, 4.586, 16.311], [9.269, 3.171, 7.407], [0.504, 5.069, 7.324], [4.152, 6.164, 6.015], [0.719, 6.55, 5.162], [3.973, 9.137, 10.488], [3.755, 4.588, 6.245], [5.516, 7.079, 12.075], [2.544, 9.824, 8.32], [3.454, 4.271, 7.809], [0.869, 9.521, 14.383], [7.463, 6.754, 8.331], [4.394, 3.396, 10.564], [1.322, 2.359, 17.978], [3.888, 0.28, 6.325], [4.923, 3.544, 5.747], [3.2, 8.613, 9.224], [9.679, 10.195, 7.602], [7.802, 4.423, 15.135], [2.715, 2.481, 21.886], [10.49, 2.473, 22.08], [4.12, 7.723, 22.376], [2.748, 0.724, 23.837], [7.999, 0.725, 23.837], [10.479, 3.998, 18.199], [9.107, 0.672, 20.298], [10.483, 5.97, 22.085], [7.993, 4.224, 23.852], [9.204, 4.145, 20.244], [8.761, 7.755, 20.131], [3.918, 0.717, 20.212], [1.122, 10.064, 11.031], [9.366, 4.22, 22.376], [2.743, 4.222, 23.846], [0.309, 0.718, 23.896], [1.423, 4.36, 19.544], [2.707, 5.967, 21.889], [4.904, 4.157, 13.286], [7.957, 5.967, 21.89], [8.006, 5.832, 19.719], [7.966, 2.483, 21.89], [10.49, 9.468, 22.077], [6.672, 0.987, 19.555], [6.234, 6.367, 18.896], [1.457, 2.472, 23.468], [7.996, 7.721, 23.841], [8.971, 7.451, 16.392], [5.555, 7.727, 23.906], [5.059, 4.455, 18.431], [2.251, 9.631, 19.739], [3.633, 9.582, 18.202], [1.224, 7.532, 16.748], [4.119, 4.224, 22.376], [6.708, 2.476, 23.473], [5.236, 9.472, 22.084], [4.213, 2.512, 18.33], [9.537, 5.883, 18.416], [1.021, 3.516, 14.034], [3.173, 8.036, 14.152], [3.907, 4.294, 20.242], [6.193, 9.209, 18.688], [0.305, 7.721, 23.901], [5.061, 0.613, 18.388], [5.559, 0.724, 23.898], [9.371, 7.719, 22.373], [5.552, 4.224, 23.905], [7.865, 9.648, 19.77], [4.125, 0.726, 22.372], [2.744, 7.72, 23.843], [6.703, 5.973, 23.476], [5.24, 2.476, 22.083], [8.07, 2.403, 19.791], [5.233, 5.975, 22.09], [10.257, 7.939, 18.009], [2.714, 9.471, 21.888], [2.486, 6.083, 19.846], [8.58, 6.167, 14.941], [9.264, 2.344, 18.155], [1.456, 9.468, 23.468], [8.785, 9.455, 18.035], [7.966, 9.471, 21.889], [2.582, 2.44, 19.701], [0.302, 4.219, 23.902], [9.376, 0.72, 22.371], [6.706, 9.472, 23.47], [1.438, 0.878, 20.136], [0.773, 9.807, 18.244], [1.452, 5.968, 23.472], [3.806, 7.734, 20.248], [4.79, 7.776, 18.317], [1.744, 8.155, 15.209], [3.226, 9.803, 12.555], [7.257, 9.192, 16.215], [2.573, 1.425, 13.225], [9.75, 1.011, 10.538], [6.194, 2.864, 15.155], [0.107, 0.94, 17.698], [2.683, 5.287, 15.172], [9.999, 0.725, 15.968], [5.317, 4.414, 16.464], [6.33, 2.341, 12.32], [7.872, 0.216, 11.585], [5.981, 0.844, 16.592], [0.347, 6.102, 14.236], [7.035, 7.335, 14.509], [3.652, 6.008, 18.208], [7.391, 8.496, 12.494], [8.672, 9.762, 14.21], [4.702, 6.25, 14.68], [6.864, 3.951, 19.209]]}, "structure_after_r2SCAN": {"cell_angstrom": [10.5, 10.5, 29.0], "elements": "O Si O O Si O O O O O O O Si Si O O Si Si O O Si O O O O O O Si Si O Si Si O Si Si Si O Si O O O Si Si O O O O O Si Si O O Si Si O O O O O O Si O O O O Si O O O O Si O O O O Hf O O Hf O O O O O O O Hf O O O O O O Hf O O O O Hf O O O Hf Hf O O Hf Hf O O O O O O O O Hf O Hf O Hf Hf O Hf O Hf O Hf O Hf Hf O Hf O O Hf O Hf Hf O O Hf O Hf Ga La La O La La Ga O O O O O O O O O La O La O", "tags": "11101010001001110000010010011111101100010101111100010010000101001011001012222211221111222121212211221211112221111112122212222121211121212221121111111111111111111111", "positions_angstrom": [[1.861, 7.814, 9.781], [0.75, 8.63, 10.606], [0.938, 2.815, 11.535], [10.174, 3.996, 5.094], [5.334, 3.727, 11.802], [6.128, 1.006, 5.572], [5.736, 1.218, 10.133], [4.032, 7.667, 8.195], [0.287, 7.834, 7.41], [8.171, 8.088, 7.76], [5.052, 8.036, 16.232], [9.475, 1.37, 5.485], [5.433, 10.312, 6.466], [3.671, 4.489, 9.442], [0.962, 7.855, 19.42], [10.302, 1.331, 13.228], [9.619, 8.668, 8.16], [2.504, 10.096, 6.728], [2.319, 4.42, 5.473], [2.261, 8.677, 5.926], [0.765, 8.012, 5.866], [6.918, 7.011, 9.851], [1.303, 0.606, 6.355], [10.314, 9.224, 5.255], [8.744, 6.68, 12.675], [5.412, 8.695, 6.149], [7.575, 3.194, 5.396], [1.045, 4.972, 14.955], [6.305, 0.944, 11.633], [4.514, 5.825, 9.775], [10.33, 6.545, 12.569], [1.135, 2.325, 13.15], [10.172, 3.911, 9.64], [4.936, 7.294, 6.891], [5.765, 6.212, 10.741], [0.854, 4.206, 10.718], [6.409, 2.52, 7.698], [6.594, 1.3, 8.76], [6.242, 6.45, 7.338], [2.149, 4.644, 9.94], [8.523, 5.543, 8.318], [9.965, 0.152, 14.41], [10.264, 0.127, 6.139], [8.139, 1.325, 9.128], [0.364, 5.366, 11.668], [0.478, 7.91, 12.032], [6.417, 4.775, 11.16], [5.511, 10.404, 12.573], [9.132, 2.937, 5.803], [0.816, 5.0, 5.726], [6.099, 10.469, 7.949], [9.808, 8.65, 9.774], [6.217, 2.586, 6.073], [9.75, 4.507, 8.192], [0.065, 4.799, 16.211], [9.269, 3.171, 7.407], [0.504, 5.069, 7.324], [4.152, 6.164, 6.015], [0.719, 6.55, 5.162], [3.97, 9.182, 10.486], [3.755, 4.588, 6.245], [5.43, 7.095, 12.016], [2.544, 9.824, 8.32], [3.454, 4.271, 7.809], [0.795, 9.714, 14.324], [7.463, 6.754, 8.331], [4.31, 3.414, 10.519], [1.068, 2.576, 17.8], [3.888, 0.28, 6.325], [4.923, 3.544, 5.747], [3.209, 8.626, 9.231], [9.679, 10.195, 7.602], [7.617, 4.641, 15.0], [2.432, 2.699, 21.676], [10.206, 2.691, 21.87], [3.836, 7.941, 22.166], [2.464, 0.942, 23.627], [7.716, 0.943, 23.627], [10.21, 4.204, 18.072], [8.84, 0.893, 20.094], [10.2, 6.188, 21.875], [7.71, 4.442, 23.641], [8.942, 4.347, 20.035], [8.496, 7.971, 19.931], [3.66, 0.913, 20.0], [1.081, 10.153, 10.944], [9.083, 4.438, 22.166], [2.46, 4.44, 23.636], [0.025, 0.936, 23.685], [1.173, 4.573, 19.377], [2.423, 6.185, 21.678], [4.736, 4.257, 13.184], [7.673, 6.186, 21.68], [7.741, 6.046, 19.519], [7.682, 2.702, 21.68], [10.206, 9.686, 21.867], [6.408, 1.199, 19.337], [5.971, 6.58, 18.711], [1.173, 2.69, 23.258], [7.712, 7.939, 23.631], [8.77, 7.643, 16.237], [5.271, 7.946, 23.696], [4.803, 4.676, 18.238], [2.008, 9.838, 19.535], [3.382, 9.783, 17.978], [1.018, 7.69, 16.634], [3.836, 4.442, 22.165], [6.424, 2.694, 23.263], [4.952, 9.69, 21.874], [3.964, 2.719, 18.134], [9.284, 6.093, 18.244], [0.884, 3.656, 14.008], [3.041, 8.199, 14.054], [3.654, 4.516, 20.037], [5.944, 9.421, 18.479], [0.021, 7.939, 23.69], [4.798, 0.812, 18.185], [5.276, 0.942, 23.688], [9.088, 7.937, 22.163], [5.269, 4.442, 23.694], [7.607, 9.869, 19.563], [3.842, 0.944, 22.162], [2.46, 7.939, 23.633], [6.42, 6.191, 23.266], [4.957, 2.694, 21.873], [7.79, 2.613, 19.586], [4.949, 6.194, 21.879], [10.013, 8.146, 17.841], [2.43, 9.689, 21.677], [2.234, 6.303, 19.636], [8.431, 6.347, 14.796], [8.998, 2.545, 17.96], [1.172, 9.686, 23.258], [8.548, 9.675, 17.848], [7.682, 9.689, 21.678], [2.329, 2.654, 19.491], [0.018, 4.438, 23.692], [9.093, 0.938, 22.16], [6.422, 9.691, 23.26], [1.191, 1.088, 19.924], [0.538, 10.012, 18.045], [1.168, 6.186, 23.262], [3.547, 7.957, 20.036], [4.546, 7.988, 18.109], [1.623, 8.306, 15.127], [3.129, 9.96, 12.533], [7.054, 9.38, 16.02], [2.513, 1.579, 13.28], [9.731, 1.15, 10.58], [6.018, 3.008, 15.046], [-0.137, 1.15, 17.534], [2.503, 5.51, 15.072], [9.775, 0.922, 15.804], [5.102, 4.607, 16.286], [6.218, 2.429, 12.318], [7.814, 0.359, 11.577], [5.74, 1.023, 16.393], [0.165, 6.233, 14.143], [6.892, 7.518, 14.349], [3.405, 6.226, 18.002], [7.272, 8.593, 12.329], [8.606, 9.842, 14.043], [4.579, 6.4, 14.523], [6.621, 4.173, 18.98]]}, "run_times": ["melt and quench of 2 cells with the learned potential PET-MAD, 64 runs (164 atoms): 2,234 to 7,259 s each on 4 vCPUs (AMD EPYC, Intel Xeon).", "r²SCAN relaxation, 128 runs (164 atoms): 120 to 1,363 s each on 16 vCPUs (AMD EPYC, Intel Xeon).", "HSE06 single point, 4 runs (164 atoms): 431 to 812 s each on 16 vCPUs (AMD EPYC, Intel Xeon)."]}